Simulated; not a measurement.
{"formula": "Cu3Al", "space_group": "Fm-3m", "property": "dilute substitutional solute", "of": {"solute": "Ba"}, "method": {"name": "r²SCAN supercell, relaxed in a fixed cell and corrected for its strain", "program": "dft", "known_error": "In pure non-magnetic metals, plain r²SCAN missed 22 measured heats of solution by 0.13 eV on average and up to 0.5, 32 changes of volume by 0.6 Å³ and up to 3.8, with transition metals' the worst, and 18 bindings with a vacancy by 0.07 eV and up to 0.2, and all three heats at saturation were 0.3 to 0.7 eV too high; no compound was checked."}, "notes": ["One atom of Ba took the place of one of Al or Cu in a supercell of 64 atoms that repeats every 10.0 Å, and the atoms were relaxed in the fixed cell. Each of three unlike sites was calculated.", "No site between the atoms was calculated. Each relaxation kept its starting symmetry, so a lower form with less would have been missed. Zero-point motion and the entropy of vibrations are left out.", "An element's sites are numbered in the order in which the structure lists them.", "The remaining notes are on the crystal's structure and ground state.", "A real form can lie above another if it is made at high pressure or temperature. DFT can also misrank two forms, as r²SCAN puts rutile above anatase, and hcp Co above bcc."], "caution": "Some of these results are doubtful; see the notes after them.", "values": {"replaces": "Al", "heat_of_solution_from_its_element_eV": 4.46, "chemical_potential_of_the_replaced_atom_for_that_heat_from_its_element_eV": -0.61, "heat_of_solution_at_saturation_eV": 4.66, "change_of_volume_Å3_per_solute_atom": 24.6}, "structure": {"cell": {"a": 5.782}, "sites": [["Cu", "4a", 0, 0, 0], ["Cu", "8c", 0.25, 0.25, 0.25], ["Al", "4b", 0.5, 0.5, 0.5]], "relaxed_in": "r²SCAN", "starting_structure": "a calculated one from the Materials Project"}, "ground_state": {"method": "r²SCAN", "program": "dft", "energy_above_hull_meV_per_atom": 17, "magnetic_order": "none"}, "notes_on_the_results": {"notes": ["Its heat of solution on Al is 4.46 eV, counted from bcc Ba (space group Im-3m). That is for the growth of the host that favours the solute most, with a chemical potential, counted from the element at 0 K, of −0.61 eV for Al, in equilibrium with solid Cu₁₀Al₃ (structure by analogy). It would be 5.38 eV on Cu1 and 5.85 eV on Cu2, in the growth that favours each. At saturation the heat on Al is 4.66 eV, with chemical potentials, counted from the elements at 0 K, of −0.20 eV for Ba and −0.61 eV for Al, in equilibrium with solid Cu₁₀Al₃ (structure by analogy) and solid BaCu₉Al₄ from Alexandria. That heat depends on how stable solid Cu₁₀Al₃ and solid BaCu₉Al₄ really are, for which only a predicted structure was used. The higher that is, the less dissolves.", "Relaxing moves the nearest atoms: 14 Cu by 0.16 Å outwards on average. By the cell's stress and the host's bulk modulus, each atom of Ba would swell the crystal by 24.6 Å³, or 204% of a mean atom's volume. For the fixed cell's strain, 0.24 eV has been taken off its energy there. For so large a misfit, larger cells changed the heats by up to 0.2 eV in our tests. No moment was put on the solute.", "The remaining notes are on the crystal's structure and ground state.", "The crystal lies 17 meV per atom above another structure of this formula, one from the Materials Project in space group Pmmn."]}, "run_times": {"this_property": ["Choice of a supercell: 2 s on 16 vCPUs (Intel Xeon).", "r²SCAN single point, 3 runs (4 atoms, 3,456 k-points): 6 to 9 s each on 4 vCPUs (Intel Xeon), summing to 22 s.", "r²SCAN single point, 6 runs (64 atoms): from 27 s (3×3×3 k-mesh, spin-polarised) to 80 s (6×6×6 k-mesh) on 16 vCPUs (AMD EPYC), summing to 4.9 min.", "r²SCAN relaxation in a fixed cell, 6 runs (64 atoms, 3×3×3 k-mesh): from 22 s (4 steps) to 46 s (6 steps) on 16 vCPUs (AMD EPYC), summing to 3.0 min.", "Together these used 2.1 vCPU-hours.", "Its runs, timed or not, include those on the perfect crystal, but not any shared ones behind its elements' energies and its competing phases."]}}